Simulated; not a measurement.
{"subject": "Diffusion of Zr along the (20-21)[1-210] symmetric tilt boundary of Ru (hcp)", "series": ["Solutes and the host's own atoms diffusing along the (20-21)[1-210] symmetric tilt boundary of Ru (hcp), in which the moving element changes", "Diffusion of Zr along grain boundaries of Ru (hcp), in which the boundary changes", "Diffusion of Zr along the (20-21)[1-210] symmetric tilt boundary of metals, in which the host changes"], "method": "Plane-wave PAW r²SCAN, at a cutoff of 450 eV, with no spin–orbit coupling, zero-point energy, tunnelling or entropy. The periodic cell has 132 sites and one defect, 8.1 Å from its images. Its size is fixed, as are the atoms at its second boundary, 12.5 Å away. The perfect crystal's cell has 96 sites, and meshes that are about as dense. A learned potential proposed the defect's forms and the hops between them, some of several atoms at once, within about 4.5 Å of the boundary. An optimiser of ours then relaxed on r²SCAN's forces the forms that might be lowest, and the forms and saddles of the lowest routes, aiming at 0.03 eV/Å, on 5 k-points and with a Gaussian smearing of 0.25 eV. Those runs had no spin. It passed by those of the host's hops that the potential, corrected by the case's DFT results, put about 0.3 eV or more under their route's top. Hops in which atoms pass from site to site in a ring round the cell were left out. Each relaxed hop was traced from end to end, in steps that move no atom by more than about 1 Å, so a short one may have no points but its ends and its top. No frequencies were calculated. Each energy is a single point on 33 k-points, with a search for lower electronic states, extrapolated from a smearing of 0.15 eV. There the program solves a few k-points and interpolates to the rest, and the search's trials take a coarser mesh. The other methods are such single points on r²SCAN's deciding structures, on 33 k-points, scaled to their own volume of Ru: PBEsol (360 eV, lengths × 0.9954) and RPBE (360 eV, lengths × 1.0116). Lengths, charges and moments are r²SCAN's. A route is a chain of hops that carries Zr on without end, at least partly along the named direction, and its migration barrier is its highest point over that defect's lowest form. A guest and its vacancy or extra atom travel together, within about half the cell's width, so routes on which they part are left out. Each activation energy counts from the lowest state in its own cell, so where the boundary binds the mover it can have a higher one than the crystal and still carry more. An activation energy adds the cost of forming that defect from the lowest state of Zr in the same cell, with the host's atoms taken from or given to the perfect crystal.", "known_errors": "In random cases without a gap, a second search, twice as hard and on another potential, changed the easiest direction's value by 0.03 eV on average (2% of the mean value), and by over 0.1 eV in 4 of 32, and the other direction's by 0.02 eV on average (1% of the mean value), and by over 0.1 eV in 3 of 32. In tests, mostly of metals' grain boundaries, a new search in a cell of about twice the area changed the easiest direction's value by 0.15 eV on average (8% of the mean value), and by over 0.1 eV in 7 of 12, and the other direction's by 0.13 eV on average (6% of the mean value), and by over 0.1 eV in 3 of 11. One ordered boundary or interface at 0 K isn't a real one, which is more disordered and has many routes.", "lab_check": "This sort missed its lab check, of activation energies in metals. Differences between guests in one metal were off by 0.41 eV, or 148% of their measured size. Differences between metals' self-diffusion were off by 0.50 eV, or 54% of their measured size. Most guests' measurements are of the triple product, which includes segregation, and were compared with the route's top over the guest in the perfect crystal. The median of three of our higher-energy boundaries stood for a polycrystal. Each was taken in its easiest direction, though a real polycrystal needs the harder ones too.", "clean_boundary": {"method": "r²SCAN", "crystal": "hcp", "disorientation_deg": 30.73, "energy_J_m2": 1.03, "excess_volume_A": 0.12, "work_of_separation_J_m2": 5.5, "roomiest_hole_radius_A": 2.03, "roomiest_hole_radius_in_the_bulk_A": 1.89, "repeat_in_coincidence_cells": 1, "found_by": "A search of 1,447 trials on interatomic potentials, ranked by the learned PET-MAD, varied the grains' slide, the boundary's number of atoms and its repeat, at the crystal's composition. r²SCAN relaxed the lowest candidates, and this is the lowest of those that ended soundly, or the simplest that ties with it."}, "in_the_perfect_crystal": [{"defect": "Zr on a site", "searched": {"PET-MAD": {"starts": 5, "forms": 1}, "r²SCAN": {"forms": 1}}, "forms": [{"form": "A", "Zr": {"neighbours_A": {"Ru": [2.71, 2.71, 2.71, 2.71, 2.71, 2.71, 2.76, 2.76, 2.76, 2.77, 2.77, 2.77]}, "next_atom_beyond_those_A": 3.77, "Voronoi_volume_A3": 14.5, "from_the_nearest_Ru_site_A": 0.0, "Bader_charge_e": 1.58}, "over_the_lowest_form_eV": {"r²SCAN": 0.0}}], "lowest_form_over_the_lowest_state_of_Zr_here_eV": {"r²SCAN": 0.0, "PBEsol": 0.0, "RPBE": 0.0}}, {"defect": "Zr in place of Ru, with one Ru vacancy", "searched": {"PET-MAD": {"starts": 40, "forms": 10, "paths": 38}, "r²SCAN": {"forms": 4, "paths": 3}}, "forms": [{"form": "A", "Zr": {"neighbours_A": {"Ru": [2.63, 2.63, 2.66, 2.66, 2.77, 2.77, 2.81, 2.89, 2.89, 2.89, 2.89]}, "next_atom_beyond_those_A": 3.56, "Voronoi_volume_A3": 16.4, "from_the_nearest_Ru_site_A": 0.29, "Bader_charge_e": 1.59}, "emptiest_Ru_site_before_it_was_emptied": {"neighbours_A": {"Ru": [2.64, 2.64, 2.64, 2.64, 2.64, 2.64, 2.7, 2.7, 2.7, 2.7, 2.7, 2.7]}, "next_atom_beyond_those_A": 3.78, "Voronoi_volume_A3": 13.5}, "nearest_atom_to_that_site_now_A": 2.35, "Zr_to_that_A": 2.35, "over_the_lowest_form_eV": {"r²SCAN": 0.0}}, {"form": "B", "Zr": {"neighbours_A": {"Ru": [2.65, 2.65, 2.68, 2.7, 2.72, 2.72, 2.81, 2.81, 2.86, 2.86, 2.99]}, "next_atom_beyond_those_A": 3.56, "Voronoi_volume_A3": 16.2, "from_the_nearest_Ru_site_A": 0.24, "Bader_charge_e": 1.58}, "emptiest_Ru_site_before_it_was_emptied": {"neighbours_A": {"Ru": [2.64, 2.64, 2.64, 2.64, 2.64, 2.64, 2.7, 2.7, 2.7, 2.7, 2.7, 2.7]}, "next_atom_beyond_those_A": 3.78, "Voronoi_volume_A3": 13.5}, "nearest_atom_to_that_site_now_A": 2.46, "Zr_to_that_A": 2.46, "over_the_lowest_form_eV": {"r²SCAN": 0.1}}, {"form": "C", "Zr": {"neighbours_A": {"Ru": [2.71, 2.71, 2.71, 2.71, 2.71, 2.72, 2.76, 2.76, 2.77, 2.77, 2.77, 2.77]}, "next_atom_beyond_those_A": 3.77, "Voronoi_volume_A3": 14.5, "from_the_nearest_Ru_site_A": 0.01, "Bader_charge_e": 1.57}, "emptiest_Ru_site_before_it_was_emptied": {"neighbours_A": {"Ru": [2.64, 2.64, 2.64, 2.64, 2.64, 2.64, 2.7, 2.7, 2.7, 2.7, 2.7, 2.7]}, "next_atom_beyond_those_A": 3.78, "Voronoi_volume_A3": 13.5}, "nearest_atom_to_that_site_now_A": 2.61, "Zr_to_that_A": 4.68, "over_the_lowest_form_eV": {"r²SCAN": 0.42}}], "lowest_form_over_the_lowest_state_of_Zr_here_eV": {"r²SCAN": 2.4, "PBEsol": 2.6, "RPBE": 2.27}, "main_hops": [{"hop": 1, "between_forms": ["B", "B"], "atoms_that_move_A": [["Zr", 2.22]], "Zr_at_the_top": {"neighbours_A": {"Ru": [2.48, 2.5, 2.51, 2.54, 2.94, 2.94, 2.94, 2.94]}, "next_atom_beyond_those_A": 3.5, "Voronoi_volume_A3": 17.7, "Bader_charge_e": 1.56}, "top_over_its_two_ends_eV": {"r²SCAN": [0.84, 0.84]}, "top_over_the_lowest_form_eV": {"r²SCAN": 0.94}}, {"hop": 2, "between_forms": ["B", "one that isn't listed"], "atoms_that_move_A": [["Ru", 2.63]], "Ru_at_the_top": {"neighbours_A": {"Ru": [2.4, 2.45, 2.45, 2.55, 2.8, 2.8, 2.89, 2.89]}, "next_atom_beyond_those_A": 3.32, "Voronoi_volume_A3": 16.8, "Bader_charge_e": 0.03}, "top_over_the_lowest_form_eV": {"r²SCAN": 2.29}}, {"hop": 3, "between_forms": ["B", "C"], "atoms_that_move_A": [["Ru", 2.6]], "Ru_at_the_top": {"neighbours_A": {"Ru": [2.39, 2.44, 2.44, 2.56, 2.81, 2.81, 2.82, 2.82]}, "next_atom_beyond_those_A": 3.44, "Voronoi_volume_A3": 16.7, "Bader_charge_e": 0.03}, "top_over_its_two_ends_eV": {"r²SCAN": [2.26, 1.94]}, "top_over_the_lowest_form_eV": {"r²SCAN": 2.35}}], "lowest_route_in_any_direction": {"hops_in_a_repeat": 6, "repeat_A": 2.7, "highest_hop": 3, "migration_barrier_eV": {"r²SCAN": 2.35, "PBEsol": 2.42, "RPBE": 2.16}}}, {"defect": "Zr as an interstitial, or on a site beside an interstitial Ru atom", "not_calculated": "The learned potential put this defect's forms, and any routes that it found, over 1 eV above another's."}], "at_the_boundary": [{"defect": "Zr on a site", "searched": {"PET-MAD": {"starts": 25, "forms": 9}, "r²SCAN": {"forms": 1}}, "forms": [{"form": "A", "Zr": {"height_A": 0.0, "neighbours_A": {"Ru": [2.73, 2.74, 2.74, 2.74, 2.77, 2.77, 2.83, 2.83, 2.85, 2.85, 2.85, 2.85]}, "next_atom_beyond_those_A": 3.79, "Voronoi_volume_A3": 15.6, "from_the_nearest_Ru_site_A": 0.06, "Bader_charge_e": 1.62}, "over_the_lowest_form_eV": {"r²SCAN": 0.0}}], "lowest_form_over_the_lowest_state_of_Zr_here_eV": {"r²SCAN": 0.0, "PBEsol": 0.0, "RPBE": 0.0}}, {"defect": "Zr in place of Ru, with one Ru vacancy", "searched": {"PET-MAD": {"starts": 198, "forms": 171, "paths": 430}, "r²SCAN": {"forms": 24, "paths": 22, "further_tops_looked_at": 11}}, "forms": [{"form": "A", "Zr": {"height_A": 0.0, "neighbours_A": {"Ru": [2.63, 2.9, 2.9, 2.9, 2.9, 2.98, 2.98, 2.98, 2.98, 3.25, 3.26, 3.26, 3.26]}, "next_atom_beyond_those_A": 3.65, "Voronoi_volume_A3": 18.9, "from_the_nearest_Ru_site_A": 1.17, "Bader_charge_e": 1.69}, "emptiest_Ru_site_before_it_was_emptied": {"height_A": 1.18, "neighbours_A": {"Ru": [2.35, 2.59, 2.59, 2.62, 2.62, 2.66, 2.66, 2.7, 2.7, 2.73]}, "next_atom_beyond_those_A": 3.58, "Voronoi_volume_A3": 13.9}, "nearest_atom_to_that_site_now_A": 1.18, "Zr_to_that_A": 1.18, "over_the_lowest_form_eV": {"r²SCAN": 0.0}}, {"form": "B", "Zr": {"height_A": 0.1, "neighbours_A": {"Ru": [2.63, 2.73, 2.73, 2.75, 2.75, 2.87, 2.87, 2.94, 2.96, 2.97, 3.01]}, "next_atom_beyond_those_A": 3.57, "Voronoi_volume_A3": 17.2, "from_the_nearest_Ru_site_A": 0.35, "Bader_charge_e": 1.62}, "emptiest_Ru_site_before_it_was_emptied": {"height_A": 1.18, "neighbours_A": {"Ru": [2.35, 2.59, 2.59, 2.62, 2.62, 2.66, 2.66, 2.7, 2.7, 2.73]}, "next_atom_beyond_those_A": 3.58, "Voronoi_volume_A3": 13.9}, "nearest_atom_to_that_site_now_A": 2.29, "Zr_to_that_A": 2.39, "over_the_lowest_form_eV": {"r²SCAN": 1.17}}, {"form": "C", "Zr": {"height_A": 1.08, "neighbours_A": {"Ru": [2.42, 2.6, 2.66, 2.67, 2.74, 2.8, 2.81, 2.86, 3.07]}, "next_atom_beyond_those_A": 3.23, "Voronoi_volume_A3": 16.6, "from_the_nearest_Ru_site_A": 0.27, "Bader_charge_e": 1.53}, "emptiest_Ru_site_before_it_was_emptied": {"height_A": 1.18, "neighbours_A": {"Ru": [2.35, 2.59, 2.59, 2.62, 2.62, 2.66, 2.66, 2.7, 2.7, 2.73]}, "next_atom_beyond_those_A": 3.58, "Voronoi_volume_A3": 13.9}, "nearest_atom_to_that_site_now_A": 2.19, "Zr_to_that_A": 2.47, "over_the_lowest_form_eV": {"r²SCAN": 2.06}}, {"form": "D", "Zr": {"height_A": 1.12, "neighbours_A": {"Ru": [2.69, 2.75, 2.75, 2.81, 2.82, 2.85, 2.88, 2.9, 2.9]}, "next_atom_beyond_those_A": 3.21, "Voronoi_volume_A3": 18.0, "from_the_nearest_Ru_site_A": 1.49, "Bader_charge_e": 1.62}, "emptiest_Ru_site_before_it_was_emptied": {"height_A": 1.18, "neighbours_A": {"Ru": [2.35, 2.59, 2.59, 2.62, 2.62, 2.66, 2.66, 2.7, 2.7, 2.73]}, "next_atom_beyond_those_A": 3.58, "Voronoi_volume_A3": 13.9}, "nearest_atom_to_that_site_now_A": 1.49, "Zr_to_that_A": 1.49, "host_atoms_well_off_their_sites": 2, "over_the_lowest_form_eV": {"r²SCAN": 2.36}}, {"form": "E", "Zr": {"height_A": 1.05, "neighbours_A": {"Ru": [2.53, 2.64, 2.7, 2.73, 2.74, 2.83, 2.86, 2.87, 2.91, 2.98]}, "next_atom_beyond_those_A": 3.32, "Voronoi_volume_A3": 16.9, "from_the_nearest_Ru_site_A": 0.36, "Bader_charge_e": 1.59}, "emptiest_Ru_site_before_it_was_emptied": {"height_A": 0.0, "neighbours_A": {"Ru": [2.64, 2.64, 2.66, 2.66, 2.66, 2.66, 2.66, 2.66, 2.66, 2.66, 2.7, 2.7]}, "next_atom_beyond_those_A": 3.72, "Voronoi_volume_A3": 13.4}, "nearest_atom_to_that_site_now_A": 2.37, "Zr_to_that_A": 2.37, "over_the_lowest_form_eV": {"r²SCAN": 2.41}}, {"form": "F", "Zr": {"height_A": 1.14, "neighbours_A": {"Ru": [2.6, 2.67, 2.67, 2.74, 2.75, 2.75, 2.76, 2.76, 2.79, 2.88, 2.89]}, "next_atom_beyond_those_A": 3.32, "Voronoi_volume_A3": 15.2, "from_the_nearest_Ru_site_A": 0.23, "Bader_charge_e": 1.58}, "emptiest_Ru_site_before_it_was_emptied": {"height_A": 2.2, "neighbours_A": {"Ru": [2.63, 2.63, 2.64, 2.64, 2.64, 2.66, 2.66, 2.7, 2.7, 2.72, 2.72, 2.75]}, "next_atom_beyond_those_A": 3.77, "Voronoi_volume_A3": 13.5}, "nearest_atom_to_that_site_now_A": 2.51, "Zr_to_that_A": 3.91, "over_the_lowest_form_eV": {"r²SCAN": 2.67}}, {"form": "G", "Zr": {"height_A": 1.02, "neighbours_A": {"Ru": [2.42, 2.65, 2.65, 2.73, 2.73, 2.79, 2.79, 2.82, 2.83, 2.83]}, "next_atom_beyond_those_A": 3.4, "Voronoi_volume_A3": 15.5, "from_the_nearest_Ru_site_A": 0.2, "Bader_charge_e": 1.54}, "emptiest_Ru_site_before_it_was_emptied": {"height_A": 1.33, "neighbours_A": {"Ru": [2.62, 2.62, 2.63, 2.64, 2.65, 2.65, 2.66, 2.66, 2.66, 2.7, 2.7]}, "next_atom_beyond_those_A": 3.62, "Voronoi_volume_A3": 13.9}, "nearest_atom_to_that_site_now_A": 2.51, "Zr_to_that_A": 4.59, "over_the_lowest_form_eV": {"r²SCAN": 2.77}}, {"form": "H", "Zr": {"height_A": 1.0, "neighbours_A": {"Ru": [2.42, 2.67, 2.72, 2.75, 2.75, 2.77, 2.8, 2.85, 2.87, 3.01]}, "next_atom_beyond_those_A": 3.39, "Voronoi_volume_A3": 16.5, "from_the_nearest_Ru_site_A": 0.18, "Bader_charge_e": 1.55}, "emptiest_Ru_site_before_it_was_emptied": {"height_A": 0.0, "neighbours_A": {"Ru": [2.64, 2.64, 2.7, 2.7, 2.73, 2.73, 2.75, 2.75, 2.79, 2.79, 2.79, 2.79]}, "next_atom_beyond_those_A": 3.84, "Voronoi_volume_A3": 14.7}, "nearest_atom_to_that_site_now_A": 1.55, "Zr_to_that_A": 2.67, "host_atoms_well_off_their_sites": 2, "over_the_lowest_form_eV": {"r²SCAN": 4.03}}], "lowest_form_over_the_lowest_state_of_Zr_here_eV": {"r²SCAN": 0.37, "PBEsol": 0.39, "RPBE": 0.35}, "main_hops": [{"hop": 1, "between_forms": ["one that isn't listed", "one that isn't listed"], "atoms_that_move_A": [["Ru", 2.59]], "Ru_at_the_top": {"height_A": 1.03, "neighbours_A": {"Ru": [2.4, 2.41, 2.56, 2.71, 2.86, 2.86]}, "next_atom_beyond_those_A": 3.13, "Voronoi_volume_A3": 17.1, "Bader_charge_e": -0.01}, "top_over_the_lowest_form_eV": {"r²SCAN": 2.98}}, {"hop": 2, "between_forms": ["D", "G"], "atoms_that_move_A": [["Zr", 1.37], ["Ru", 1.31], ["Ru", 1.29]], "Zr_at_the_top": {"height_A": 1.04, "neighbours_A": {"Ru": [2.46, 2.61, 2.62, 2.77, 2.78, 2.82, 2.83, 2.96, 2.97, 3.07]}, "next_atom_beyond_those_A": 3.23, "Voronoi_volume_A3": 16.2, "Bader_charge_e": 1.58}, "top_over_its_two_ends_eV": {"r²SCAN": [0.7, 0.3]}, "top_over_the_lowest_form_eV": {"r²SCAN": 3.06}}, {"hop": 3, "between_forms": ["C", "G"], "atoms_that_move_A": [["Ru", 2.48]], "Ru_at_the_top": {"height_A": 0.97, "neighbours_A": {"Ru": [2.41, 2.51, 2.59, 2.61, 2.61]}, "next_atom_beyond_those_A": 3.0, "Voronoi_volume_A3": 17.0, "Bader_charge_e": -0.04}, "top_over_its_two_ends_eV": {"r²SCAN": [1.02, 0.31]}, "top_over_the_lowest_form_eV": {"r²SCAN": 3.08}}, {"hop": 4, "between_forms": ["B", "H"], "atoms_that_move_A": [["Zr", 2.33], ["Ru", 1.42], ["Ru", 1.19]], "Zr_at_the_top": {"height_A": 1.0, "neighbours_A": {"Ru": [2.42, 2.67, 2.72, 2.75, 2.75, 2.77, 2.8, 2.85, 2.87, 3.01]}, "next_atom_beyond_those_A": 3.39, "Voronoi_volume_A3": 16.5, "Bader_charge_e": 1.55}, "top": "Its higher end, as no barrier was found between the two.", "top_over_its_two_ends_eV": {"r²SCAN": [2.86, 0.0]}, "top_over_the_lowest_form_eV": {"r²SCAN": 4.03}}, {"hop": 5, "between_forms": ["E", "one that isn't listed"], "atoms_that_move_A": [["Ru", 2.49]], "Ru_at_the_top": {"height_A": 0.71, "neighbours_A": {"Ru": [2.41, 2.43, 2.46, 2.61, 2.85, 2.86], "Zr": [2.83]}, "next_atom_beyond_those_A": 3.09, "Voronoi_volume_A3": 16.9, "Bader_charge_e": -0.07}, "top_over_the_lowest_form_eV": {"r²SCAN": 4.25}}, {"hop": 6, "between_forms": ["one that isn't listed", "one that isn't listed"], "atoms_that_move_A": [["Ru", 2.75]], "Ru_at_the_top": {"height_A": 2.31, "neighbours_A": {"Ru": [2.46, 2.49, 2.51], "Zr": [2.57]}, "next_atom_beyond_those_A": 2.94, "Voronoi_volume_A3": 17.6, "Bader_charge_e": -0.15}, "top_over_the_lowest_form_eV": {"r²SCAN": 4.26}}, {"hop": 7, "between_forms": ["one that isn't listed", "C"], "atoms_that_move_A": [["Ru", 2.63], ["Ru", 2.15]], "Ru_at_the_top": {"height_A": 0.65, "neighbours_A": {"Ru": [2.27, 2.45, 2.51]}, "next_atom_beyond_those_A": 2.78, "Voronoi_volume_A3": 18.4, "Bader_charge_e": 0.05}, "top_over_the_lowest_form_eV": {"r²SCAN": 4.28}}, {"hop": 8, "between_forms": ["E", "F"], "atoms_that_move_A": [["Ru", 2.54]], "Ru_at_the_top": {"height_A": 1.15, "neighbours_A": {"Ru": [2.43, 2.47, 2.51, 2.53, 2.66, 2.8, 2.93], "Zr": [2.95]}, "next_atom_beyond_those_A": 3.29, "Voronoi_volume_A3": 16.7, "Bader_charge_e": -0.01}, "top_over_its_two_ends_eV": {"r²SCAN": [1.87, 1.61]}, "top_over_the_lowest_form_eV": {"r²SCAN": 4.28}}], "lowest_route_along_[1-210]": {"highest_hop": 3, "migration_barrier_eV": {"r²SCAN": 3.08, "PBEsol": 3.25, "RPBE": 2.88}}, "lowest_route_along_[10-1-4]": {"hops_in_a_repeat": 20, "repeat_A": {"[1-210]": 1.35, "[10-1-4]": 8.84}, "highest_hop": 8, "migration_barrier_eV": {"r²SCAN": 4.28, "PBEsol": 4.52, "RPBE": 4.0}}}, {"defect": "Zr as an interstitial, or on a site beside an interstitial Ru atom", "not_calculated": "The learned potential put this defect's forms, and any routes that it found, over 1 eV above another's."}], "result": {"in the perfect crystal": {"carried_in_r²SCAN_by": "Zr in place of Ru, with one Ru vacancy", "activation_energy_eV": {"r²SCAN": 4.75, "PBEsol": 5.02, "RPBE": 4.43}}, "along [1-210]": {"carried_in_r²SCAN_by": "Zr in place of Ru, with one Ru vacancy", "activation_energy_eV": {"r²SCAN": 3.45, "PBEsol": 3.64, "RPBE": 3.23}}, "along [10-1-4]": {"carried_in_r²SCAN_by": "Zr in place of Ru, with one Ru vacancy", "activation_energy_eV": {"r²SCAN": 4.66, "PBEsol": 4.91, "RPBE": 4.35}}, "segregation_energy_eV_negative_if_bound": {"r²SCAN": -0.99, "PBEsol": -1.01, "RPBE": -0.93}, "easiest_top_over_the_lowest_state_in_the_perfect_crystal_eV": {"r²SCAN": 2.46, "PBEsol": 2.63, "RPBE": 2.3}, "easiest_direction_less_the_perfect_crystal_eV": {"r²SCAN": -1.3, "PBEsol": -1.38, "RPBE": -1.2}, "agreement": "The methods agree on the sign. In r²SCAN, PBEsol and RPBE the activation energy is lower along the boundary. They span 0.18 eV, or 13% of the largest.", "with_the_segregation_energy_counted": {"about": "That difference plus the segregation energy is the change in the activation energy of the flux of Zr, while it's dilute and in equilibrium with the perfect crystal. A strongly bound one soon fills its sites, and then gains less.", "easiest_direction_less_the_perfect_crystal_eV": {"r²SCAN": -2.29, "PBEsol": -2.39, "RPBE": -2.13}, "agreement": "The methods agree on the sign. In r²SCAN, PBEsol and RPBE that flux has a lower activation energy along the boundary. They span 0.26 eV, or 11% of the largest."}, "log10_rates": {"about": "The common logarithm of (kT/h) exp(−E/kT), per second, with that activation energy as E. The prefactor is assumed, and entropies and correlation are left out, so it may be off by a few powers of ten.", "at_100_C": {"easiest direction": {"r²SCAN": -33.7, "PBEsol": -36.3, "RPBE": -30.7, "spread": 5.6}, "perfect crystal": {"r²SCAN": -51.3, "PBEsol": -54.9, "RPBE": -46.9, "spread": 8.0}}, "at_400_C": {"easiest direction": {"r²SCAN": -12.7, "PBEsol": -14.1, "RPBE": -11.0, "spread": 3.1}, "perfect crystal": {"r²SCAN": -22.4, "PBEsol": -24.4, "RPBE": -20.0, "spread": 4.4}}}}, "structures": {"of": "Zr in place of Ru, with one Ru vacancy, at the boundary, relaxed in r²SCAN", "cell_A": [[8.1123, 0.0, 0.0], [-4.0562, 8.8405, 0.0], [0.0, 0.0, 25.0707]], "boundary_at_z_A": 12.54, "symbols": "Ru Ru Ru Ru Ru Ru Ru Ru Ru Ru Ru Ru Ru Ru Ru Ru Ru Ru Ru Ru Ru Ru Ru Ru Ru Ru Ru Ru Ru Ru Ru Ru Ru Ru Ru Ru Ru Ru Ru Ru Ru Ru Ru Ru Ru Ru Ru Ru Ru Ru Ru Ru Ru Ru Ru Ru Ru Ru Ru Ru Ru Ru Ru Ru Ru Ru Ru Ru Ru Ru Ru Ru Ru Ru Ru Ru Ru Ru Ru Ru Ru Ru Ru Ru Ru Ru Ru Ru Ru Ru Ru Ru Ru Ru Ru Ru Ru Ru Ru Ru Ru Ru Ru Ru Ru Ru Ru Ru Ru Ru Ru Ru Ru Ru Ru Ru Ru Ru Ru Ru Ru Ru Ru Ru Ru Ru Ru Ru Ru Ru Zr", "lowest_form_A": [[1.35, 8.22, 0.0], [1.35, 1.65, 0.0], [1.35, 4.11, 1.18], [0.0, 6.35, 1.33], [0.0, 6.35, 23.74], [1.35, 4.11, 23.9], [4.06, 8.22, 0.0], [4.06, 1.65, 0.0], [4.06, 4.11, 1.18], [2.7, 6.35, 1.33], [2.7, 6.35, 23.74], [4.06, 4.11, 23.9], [6.76, 8.22, 0.0], [6.76, 1.65, 0.0], [6.76, 4.11, 1.18], [5.41, 6.35, 1.33], [5.41, 6.35, 23.74], [6.76, 4.11, 23.9], [1.35, 0.0, 2.21], [0.0, 2.25, 2.37], [-0.0, 4.71, 3.4], [1.35, 6.99, 3.53], [-0.0, 0.61, 4.49], [1.36, 2.86, 4.67], [1.35, 5.35, 5.63], [0.0, 7.6, 5.82], [1.35, 1.22, 6.74], [0.0, 3.48, 6.93], [-0.0, 5.96, 7.91], [1.35, 8.22, 8.08], [-0.0, 1.86, 9.03], [1.34, 4.13, 9.18], [1.32, 6.57, 10.24], [-0.0, 8.84, 10.34], [1.33, 2.48, 11.21], [-0.0, 0.61, 12.54], [-0.0, 7.31, 12.53], [1.34, 4.13, 15.89], [1.33, 2.48, 13.86], [-0.0, 8.84, 14.73], [1.32, 6.58, 14.84], [-0.0, 1.86, 16.04], [1.35, 8.22, 16.99], [-0.0, 5.96, 17.16], [0.0, 3.48, 18.14], [1.35, 1.22, 18.33], [0.0, 7.6, 19.25], [1.35, 5.35, 19.44], [1.36, 2.86, 20.4], [-0.0, 0.61, 20.58], [1.35, 6.99, 21.54], [-0.0, 4.71, 21.68], [-0.0, 2.25, 22.7], [1.35, 0.0, 22.86], [4.05, 0.0, 2.21], [2.7, 2.25, 2.38], [2.7, 4.71, 3.4], [4.06, 6.99, 3.53], [2.7, 0.61, 4.49], [4.06, 2.86, 4.67], [4.05, 5.35, 5.63], [2.7, 7.61, 5.81], [4.05, 1.22, 6.75], [2.69, 3.5, 6.95], [2.7, 5.98, 7.89], [4.06, 8.22, 8.06], [2.7, 1.85, 9.02], [4.06, 4.12, 9.14], [4.05, 6.6, 10.16], [2.7, 8.82, 10.33], [4.05, 2.48, 11.2], [2.74, 4.72, 11.36], [2.68, 0.68, 12.54], [2.68, 7.2, 12.53], [2.74, 4.72, 13.71], [4.05, 2.48, 13.87], [2.7, 8.82, 14.74], [4.05, 6.6, 14.91], [4.06, 4.12, 15.93], [2.7, 1.85, 16.05], [4.06, 8.22, 17.01], [2.7, 5.98, 17.18], [2.69, 3.5, 18.12], [4.05, 1.22, 18.32], [2.7, 7.61, 19.26], [4.05, 5.35, 19.44], [4.06, 2.86, 20.4], [2.7, 0.61, 20.58], [4.06, 6.99, 21.54], [2.7, 4.71, 21.67], [2.7, 2.25, 22.69], [4.05, 0.0, 22.86], [6.76, 0.0, 2.21], [5.41, 2.25, 2.38], [5.41, 4.71, 3.4], [6.76, 6.99, 3.53], [5.4, 0.61, 4.49], [6.76, 2.86, 4.67], [6.76, 5.35, 5.63], [5.41, 7.61, 5.81], [6.76, 1.22, 6.74], [5.42, 3.5, 6.95], [5.41, 5.98, 7.89], [6.76, 8.22, 8.08], [5.41, 1.85, 9.02], [6.77, 4.13, 9.19], [6.78, 6.58, 10.24], [5.41, 8.82, 10.33], [6.77, 2.47, 11.21], [5.37, 4.72, 11.36], [5.43, 0.68, 12.54], [5.42, 7.2, 12.54], [5.37, 4.72, 13.71], [6.78, 2.48, 13.86], [5.41, 8.82, 14.74], [6.79, 6.58, 14.83], [6.77, 4.13, 15.88], [5.41, 1.85, 16.05], [6.76, 8.22, 16.99], [5.41, 5.98, 17.18], [5.42, 3.5, 18.12], [6.76, 1.22, 18.33], [5.41, 7.61, 19.26], [6.76, 5.35, 19.44], [6.76, 2.86, 20.4], [5.41, 0.61, 20.58], [6.76, 6.99, 21.54], [5.41, 4.71, 21.67], [5.41, 2.25, 22.69], [6.76, 0.0, 22.86], [-0.0, 4.68, 12.53]], "top_of_the_easiest_route_A": [[1.35, 8.22, 0.0], [1.35, 1.65, 0.0], [1.35, 4.11, 1.18], [0.0, 6.35, 1.33], [0.0, 6.35, 23.74], [1.35, 4.11, 23.9], [4.06, 8.22, 0.0], [4.06, 1.65, 0.0], [4.06, 4.11, 1.18], [2.7, 6.35, 1.33], [2.7, 6.35, 23.74], [4.06, 4.11, 23.9], [6.76, 8.22, 0.0], [6.76, 1.65, 0.0], [6.76, 4.11, 1.18], [5.41, 6.35, 1.33], [5.41, 6.35, 23.74], [6.76, 4.11, 23.9], [1.35, -0.0, 2.21], [0.0, 2.24, 2.37], [0.0, 4.7, 3.39], [1.36, 6.98, 3.52], [0.0, 0.59, 4.48], [1.36, 2.84, 4.66], [1.37, 5.32, 5.62], [0.01, 7.57, 5.8], [1.37, 1.2, 6.75], [0.02, 3.47, 6.92], [0.02, 5.93, 7.89], [1.35, 8.2, 8.02], [-0.03, 1.8, 8.97], [1.39, 4.04, 9.12], [1.38, 6.65, 10.08], [0.01, 8.8, 10.37], [1.24, 2.22, 11.1], [-0.05, 0.59, 12.55], [-0.03, 7.25, 12.58], [-0.06, 4.82, 13.87], [1.32, 2.52, 13.81], [-0.02, 8.9, 14.73], [1.34, 6.67, 14.92], [1.36, 4.16, 15.89], [-0.01, 1.89, 16.04], [1.34, 8.26, 17.02], [-0.02, 6.01, 17.2], [-0.01, 3.52, 18.16], [1.34, 1.26, 18.34], [-0.01, 7.64, 19.27], [1.34, 5.37, 19.45], [1.35, 2.88, 20.41], [-0.01, 0.63, 20.59], [1.35, 7.01, 21.55], [-0.01, 4.73, 21.68], [-0.0, 2.26, 22.7], [1.35, 0.01, 22.87], [4.06, -0.01, 2.2], [2.71, 2.24, 2.36], [2.71, 4.7, 3.39], [4.06, 6.98, 3.52], [2.71, 0.59, 4.48], [4.07, 2.84, 4.66], [4.07, 5.32, 5.61], [2.72, 7.58, 5.8], [4.06, 1.19, 6.72], [2.73, 3.45, 6.92], [2.72, 5.92, 7.89], [4.06, 8.16, 8.07], [2.71, 1.79, 8.99], [4.08, 4.08, 9.2], [4.0, 6.5, 10.27], [2.7, 8.8, 10.34], [3.21, 3.52, 11.57], [2.73, 0.69, 12.49], [2.65, 7.18, 12.53], [2.68, 4.79, 13.67], [4.04, 2.54, 13.84], [2.68, 8.88, 14.74], [4.04, 6.65, 14.89], [4.04, 4.17, 15.91], [2.69, 1.9, 16.04], [4.04, 8.27, 17.01], [2.69, 6.01, 17.2], [2.69, 3.52, 18.15], [4.04, 1.26, 18.34], [2.7, 7.64, 19.27], [4.04, 5.38, 19.46], [4.05, 2.88, 20.41], [2.69, 0.63, 20.59], [4.05, 7.01, 21.55], [2.7, 4.73, 21.68], [2.7, 2.26, 22.7], [4.05, 0.01, 22.87], [6.76, -0.01, 2.21], [5.41, 2.24, 2.36], [5.41, 4.7, 3.39], [6.76, 6.98, 3.52], [5.41, 0.59, 4.48], [6.77, 2.84, 4.66], [6.76, 5.32, 5.62], [5.41, 7.58, 5.81], [6.75, 1.19, 6.73], [5.42, 3.46, 6.93], [5.42, 5.94, 7.88], [6.77, 8.17, 8.06], [5.4, 1.8, 8.98], [6.78, 4.07, 9.12], [6.79, 6.54, 10.18], [5.4, 8.69, 10.3], [6.73, 2.44, 11.17], [5.54, 4.69, 11.37], [5.41, 0.65, 12.52], [5.42, 7.2, 12.52], [5.4, 4.76, 13.71], [6.74, 2.52, 13.86], [5.4, 8.88, 14.72], [6.71, 6.68, 14.94], [6.72, 4.15, 15.95], [5.4, 1.88, 16.07], [6.74, 8.27, 17.02], [5.38, 6.02, 17.2], [5.39, 3.52, 18.16], [6.74, 1.26, 18.34], [5.4, 7.64, 19.27], [6.75, 5.38, 19.45], [6.76, 2.88, 20.41], [5.4, 0.63, 20.59], [6.75, 7.01, 21.55], [5.4, 4.73, 21.68], [5.4, 2.25, 22.7], [6.75, 0.01, 22.87], [0.44, 4.68, 11.5]]}, "run_times": ["search for forms and paths on the learned potential PET-MAD, 17 runs (95 to 132 atoms): 2 to 2,544 s each on 8 vCPUs (AMD EPYC, Intel Xeon).", "search for forms and paths on the learned potential PET-MAD, 2 runs (131 to 133 atoms): 1,815 to 10,119 s each on 16 vCPUs (AMD EPYC).", "force constants on the learned potential PET-MAD, from which DFT's optimiser starts, 14 runs (131 to 132 atoms): 33 to 444 s each on 8 vCPUs (AMD EPYC, Intel Xeon).", "r²SCAN relaxations of forms, paths and saddles in the DFT code, 17 runs (131 to 132 atoms): 11 to 138 s each on one H100.", "r²SCAN single point, with a search for lower electronic states, in the DFT code, 17 runs (131 to 132 atoms): 44 to 73 s each on one H100.", "PBEsol stresses of the perfect crystal, for its lattice, in the DFT code (2 atoms): 13 s on 16 vCPUs (AMD EPYC).", "PBEsol single point, with a search for lower electronic states, in the DFT code, 6 runs (131 to 132 atoms): 25 to 29 s each on one H100.", "RPBE stresses of the perfect crystal, for its lattice, in the DFT code (2 atoms): 13 s on 16 vCPUs (AMD EPYC).", "RPBE single point, with a search for lower electronic states, in the DFT code, 6 runs (131 to 132 atoms): 23 to 36 s each on one H100.", "r²SCAN single point, with a search for lower electronic states, in the DFT code (132 atoms): 42 s on one H200.", "PBEsol single point, with a search for lower electronic states, in the DFT code (132 atoms): 19 s on one H200.", "RPBE single point, with a search for lower electronic states, in the DFT code (132 atoms): 22 s on one H200.", "r²SCAN relaxations of forms, paths and saddles in the DFT code, 8 runs (95 to 96 atoms): 235 to 656 s each on 8 vCPUs (AMD EPYC 9755).", "r²SCAN single point, with a search for lower electronic states, in the DFT code, 8 runs (95 to 96 atoms): 676 to 1,275 s each on 8 vCPUs (AMD EPYC, AMD EPYC 9755, Intel Xeon 6975P-C).", "PBEsol single point, with a search for lower electronic states, in the DFT code, 4 runs (95 to 96 atoms): 238 to 504 s each on 8 vCPUs (AMD EPYC, AMD EPYC 9755).", "RPBE single point, with a search for lower electronic states, in the DFT code, 4 runs (95 to 96 atoms): 251 to 564 s each on 8 vCPUs (AMD EPYC, AMD EPYC 9755)."]}